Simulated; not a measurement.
{"formula": "ZnAs2", "space_group": "P4_32_12", "property": "point defect", "of": {"defect": "N on As's site", "site": ["As", "8b", 0.004, 0.9796, 0.8736]}, "method": {"name": "HSE06 supercell at one k-point, with the atoms held where r²SCAN left them after a search in PBEsol, and corrected for its size", "program": "VASP 6.6.1, with our DFT code for the band gap and the permittivities, and pydefect 0.10.1 for the correction"}, "notes": ["An electron that might trap itself beside it wasn't sought. Only the nearest neighbours are listed, so longer bonds may be left out.", "The remaining notes are on the crystal's structure and ground state.", "The gap in r²SCAN is typically 20 to 30% too narrow, by our tests."], "caution": "Some of these results are doubtful; see the notes after them.", "structure": {"cell": {"a": 5.378, "c": 19.338}, "sites": [["Zn", "8b", 0.14, 0.3498, 0.1983], ["As", "8b", 0.004, 0.9796, 0.8736], ["As", "8b", 0.1728, 0.6886, 0.4455]], "relaxed_in": "r²SCAN", "starting_structure": "a guess, made by putting other elements into another crystal's structure, and relaxing or resizing it with learned potentials"}, "values": {"host_band_gap_eV": 1.73, "stable_charges": [0], "transition_levels": []}, "ground_state": {"method": "r²SCAN", "program": "our DFT code", "energy_above_hull_meV_per_atom": 0, "magnetic_order": "none"}, "notes_on_the_results": {"notes": ["Charges from +2 to −2 were calculated, in a supercell of 96 atoms whose images lie 10.8 Å apart. There, at one mean-value k-point, away from Γ, VASP relaxed 17 defect structures with PBEsol, and then, with r²SCAN, the best at each charge that the defect held. A relaxation stops, often at its first step in the second functional, once it is predicted to gain under 4 meV more in the first or 8 meV in the second, and that gain is counted. One that runs out of steps may have up to 50 meV left. The size correction (after Kumagai and Oba) uses a static permittivity of 11.2 to 12.0 by axis. Of two sites it is on the one that is lowest at a charge of 0, by 0.23 eV in PBEsol. Its other charges were started only there, and on another site its levels may differ.", "VASP then ran HSE06 on two of the defect's structures and on the perfect cell, with the atoms held. Those are the states that were stable in r²SCAN or might become so, and the hybrid hasn't tested any other charge. The valence-band top is the perfect cell's highest level, moved by r²SCAN's step from its k-point to the true top, and the gap of 1.7 eV is HSE06's by our DFT code.", "The defect is neutral at every Fermi level, with no level found in the gap. No positive state was found to be stable in the gap. No negative state was found to be stable in the gap (though the crossing (0/−2) lies only 0.22 eV inside the conduction band).", "Counting from the valence-band top, the study from r²SCAN's energies, in the same gap, has (0/−2) at 1.72 eV. Not all of that study's levels are settled.", "At a charge of 0, it has 2 As at 1.95 to 2.01 Å and 2 Zn at 2.12 to 2.15 Å, where As had 2 As at 2.40 to 2.45 Å and 2 Zn at 2.47 Å.", "Another form of this crystal is 4 meV per atom lower, so this one may be unstable to a distortion that this supercell can't hold."], "on_the_method": {"known_error": "This sort of defect wasn't checked systematically, but donors' levels deeper than 0.1 eV were 0.3 eV from measured ones on average, and anion vacancies' 0.5 eV."}}, "run_times": {"this_property": ["Our DFT code, r²SCAN single point (24 atoms, 18 k-points): 18 s on 4 vCPUs (AMD EPYC).", "Our DFT code, HSE06 single point with band energies (24 atoms, 36 k-points, bands at 2 k-points): 3.9 min on 32 vCPUs (AMD EPYC).", "Our DFT code, r²SCAN single point with band energies (24 atoms, 36 k-points, bands at 4 k-points): 36 s on 4 vCPUs (AMD EPYC).", "Our DFT code, r²SCAN DFPT Γ-point phonons, permittivity and Born charges with their ground state (24 atoms, 50 k-points, 144-point k-mesh for the density and further k-points of its own for the field's response): 5.0 min on 16 vCPUs (AMD EPYC).", "pydefect, finite-size charge corrections, 15 runs: 2 to 3 s each on 4 vCPUs (AMD EPYC), summing to 37 s.", "Its runs, timed or not, include those on the perfect crystal, and the semilocal search for the defect's structures."]}}